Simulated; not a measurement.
{"formula": "Rh2MnSn", "space_group": "Fm-3m", "property": "relaxed structure and ground state", "method": {"name": "r²SCAN0", "program": "dft", "in_general": "The crystal is relaxed with density functional theory in a plane-wave PAW code, using r²SCAN0, a hybrid of r²SCAN with a quarter of exact exchange, with spin. DFT starts from a learned potential's guess (PET-MAD or PET-OMat) where that lies near the starting structure, and from the starting structure too where the guess goes far. A few collinear magnetic orders are tried wherever a moment survives, and the relaxation keeps the starting symmetry unless such an order lowers it. All this is at 0 K, for perfectly ordered crystals, without zero-point energy, spin–orbit coupling, a Hubbard U or long-range dispersion forces. Here r²SCAN relaxes each crystal first and searches its magnetic orders. r²SCAN0 then relaxes it again on a coarser k-mesh, and its energy is corrected to the usual mesh by the change that r²SCAN shows between the two. In HSE06, where we tested it, that leaves an error of about 2 meV per atom in an insulator, and up to 20 in a metal. Where both functionals give a crystal no moments and a gap of over 0.15 eV, and r²SCAN shows that the coarser mesh displaces its structure, that is corrected in the same way.", "caveats": ["In a magnetic alloy or element, r²SCAN0 has several states of the d orbitals, and one of lower symmetry may lie below this one. In our tests in HSE06 one did in four of eight such metals, by 0.04 to 0.21 eV per atom. Opposed spins can themselves lower the symmetry and reach such a state, so the difference between the two orders may be off by as much."]}, "notes": ["In a magnetic alloy or element, r²SCAN0 has several states of the d orbitals, and one of lower symmetry may lie below this one. In our tests in HSE06 one did in four of eight such metals, by 0.04 to 0.21 eV per atom. Opposed spins can themselves lower the symmetry and reach such a state, so the difference between the two orders may be off by as much.", "r²SCAN0 began from r²SCAN's result, and ran on a coarser k-mesh. Its energy is corrected to the usual mesh by the change that r²SCAN shows between the two, which in a metal leaves it uncertain by 5 to 20 meV per atom."], "values": {"volume_Å3_per_atom": 15.15, "density_g_per_cm3": 10.4, "formation_energy_eV_per_atom": -0.901, "band_gap_eV": 0.0, "magnetic_order": "ferromagnetic", "net_spin_moment_μB_per_formula_unit": 5.14, "largest_atomic_spin_moment_μB": 4.27}, "structure": {"cell": {"a": 6.235}, "sites": [["Rh", "8c", 0.25, 0.25, 0.25], ["Mn", "4a", 0, 0, 0], ["Sn", "4b", 0.5, 0.5, 0.5]], "relaxed_in": "r²SCAN0", "starting_structure": "a measured one from the Crystallography Open Database", "before_relaxation": {"space_group": "Fm-3m", "cell": {"a": 6.242}, "sites": [["Rh", "8c", 0.25, 0.25, 0.25], ["Mn", "4a", 0, 0, 0], ["Sn", "4b", 0.5, 0.5, 0.5]]}}, "measured": ["Measured at an unlisted temperature: a = 6.242 Å (Suits, Solid State Communications 18, 423, 1976; COD 1539535). The relaxed volume is 0.3% smaller."], "notes_on_the_results": {"notes": ["Relaxed Rh₂MnSn: space group Fm-3m, 4 atoms in the primitive cell, 15.15 Å³ per atom, 10.40 g/cm³", "Neighbours: Rh has 4 Mn at 2.70 Å, 4 Sn at 2.70 Å and 6 Rh at 3.12 Å. Mn has 8 Rh at 2.70 Å and 6 Sn at 3.12 Å. Sn has 8 Rh at 2.70 Å and 6 Mn at 3.12 Å.", "Formation energy: −0.901 eV per atom, from fcc Rh (space group Fm-3m), antiferromagnetic δ-Mn (space group Im-3m, not its usual form) and grey Sn (space group Fd-3m).", "Magnetism: ferromagnetic, with a net moment of 5.14 μB per formula unit (μ₀M = 0.988 T). The moments within atomic spheres, whose radii are about 0.4 of each atom's shortest bond and so grow with it, are Rh 0.54, Mn 4.27, Sn −0.05 μB. r²SCAN searched the magnetic orders from six collinear starts, and its best with opposed spins was then relaxed in r²SCAN0 too. In r²SCAN0 that lies 212 meV per Mn above parallel spins, give or take 80 on these k-meshes. In r²SCAN itself, the best order with opposed spins lies 132 meV per Mn above parallel spins.", "r²SCAN had relaxed the crystal to 15.28 Å³ per atom.", "Band gap (r²SCAN0): none, so it is a metal."]}, "run_times": {"this_calculation": ["r²SCAN single point, 9 runs (spin-polarised): from 5 s (4 atoms, 5×5×5 k-mesh) to 28 s (16 atoms, 128 k-points, light settings) on 4 vCPUs (Intel Xeon), summing to 1.8 min.", "r²SCAN single point, 2 runs (8 atoms, 864 k-points, spin-polarised): 7 to 12 s each on 16 vCPUs (AMD EPYC).", "r²SCAN relaxation, 2 runs (4 atoms, spin-polarised, 4 steps): 7 s (9×9×9 k-mesh) and 16 s (15×15×15 k-mesh) on 4 vCPUs (Intel Xeon 6975P-C).", "r²SCAN relaxation (8 atoms, 338 k-points, spin-polarised, 5 steps): 7 s on 16 vCPUs (AMD EPYC).", "r²SCAN single point (4 atoms, 8×8×8 k-mesh, spin-polarised, light settings): 10 s on 4 vCPUs (Intel Xeon).", "r²SCAN0 single point, 4 runs (spin-polarised): from 53 s (4 atoms, 8×8×8 k-mesh) to 4.6 min (8 atoms, 256 k-points) on 16 vCPUs (AMD EPYC), summing to 9.8 min.", "r²SCAN0 relaxation, 2 runs (spin-polarised, 4 steps): 2.8 min (4 atoms, 8×8×8 k-mesh) and 11 min (8 atoms, 256 k-points) on 16 vCPUs.", "Together these used 6.6 vCPU-hours."]}}